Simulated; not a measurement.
{"formula": "FeCuSb6", "space_group": "C2/m", "property": "relaxed structure and formation energy", "method": {"name": "r²SCAN", "program": "dft", "known_error": "On magnetic metals in our tests, it missed measured formation enthalpies by 0.08 eV per atom and volumes by 2% on average. Its competing phases and elements may have used any of our builds. Put on one zero, their energies agreed within 0.13 meV per atom in nine of ten, but about one magnetic run in fifty ended in another state."}, "notes": ["A learned potential took the relaxation's first steps, and DFT finished it. No distortion of lower symmetry was looked for, except any that an order of spins or orbitals brings, so the crystal may be unstable against one.", "The values with spin–orbit coupling rest on a further run, with no atom moved and the spins started along c. All the others leave it out.", "The hull is built from a list of measured and predicted phases of these elements, in the same method. Most of those were relaxed by a learned potential and then loosely by DFT, which in a few left the potential's cell as it was.", "In our tests the cohesive energies of 22 transition metals missed by 0.4 eV per atom on average, and a compound carries its elements' errors in proportion.", "The states at the Fermi level are averaged over about 0.1 eV.", "A label such as Sb1 counts that element's sites, in the structure's order.", "The formation energy is relative to ferromagnetic bcc Fe, fcc Cu and rhombohedral Sb.", "Our list of phases has no other structure of this formula, so none was compared.", "r²SCAN puts the magnetic metals Cr, Fe and Co too low in energy beside many of their compounds, so one that has been made can seem unstable, most of all where that element is among its competing phases. In our tests, the formation energies of CoSb, Co₂P, Zr₂Co, HfCo₂, FeGe, FeSi and Cr₃Si lay about 0.1 to 0.2 eV per atom above measured ones, but those of Pt's alloys with Cr or Fe (CrPt₃, FePt, FePt₃ and Fe₃Pt) lay about as far below.", "r²SCAN can give a metal moments that are too large, or that the real one lacks, and can choose the wrong order."], "caution": "Some of these results are doubtful; see the notes after them.", "values": {"formation_energy_eV_per_atom": 0.064, "energy_above_hull_meV_per_atom": 64, "cohesive_energy_eV_per_atom": 2.91, "band_gap_eV": 0.0, "states_at_fermi_level_per_eV_per_atom": 0.34, "unenhanced_sommerfeld_coefficient_mJ_per_K2_per_mol_of_atoms": 0.8, "density_g_per_cm3": 7.19, "volume_Å3_per_atom": 24.55, "magnetic_order": "ferromagnetic", "kind_of_order_is_decided_in_this_method": false, "net_moment_μB_per_formula_unit": 0.56, "formation_energy_with_spin_orbit_eV_per_atom": 0.067, "band_gap_with_spin_orbit_eV": 0.0, "states_at_fermi_level_with_spin_orbit_per_eV_per_atom": 0.34, "dimensions_of_bonding": 3, "is_polar": false, "nearest_neighbours_Å": {"Fe–Sb": 2.52, "Cu–Sb": 2.62}, "neighbours": {"Fe": "6 Sb (2 at 2.52, 2 at 2.53 and 2 at 2.55 Å) [octahedron, angles 85 to 95°]", "Cu": "6 Sb (2 at 2.62, 2 at 2.66 and 2 at 2.68 Å) [octahedron, angles 82 to 98°]", "Sb1": "2 Cu at 2.62 Å (122° apart) and 2 Sb at 2.90 and 3.00 Å", "Sb2": "2 Fe at 2.55 Å (128° apart) and 2 Sb at 2.90 and 3.00 Å", "Sb3": "1 Fe at 2.52 Å, 1 Cu at 2.68 Å and 2 Sb at 2.90 and 2.98 Å", "Sb4": "1 Fe at 2.53 Å, 1 Cu at 2.66 Å and 2 Sb at 2.90 and 2.98 Å"}, "lowest_mixture_of_other_formulas": [{"formula": "Sb", "share_of_atoms": 0.75}, {"formula": "Cu", "share_of_atoms": 0.125}, {"formula": "Fe", "share_of_atoms": 0.125}], "energy_above_that_mixture_meV_per_atom": 64}, "structure": {"cell": {"a": 13.024, "b": 9.187, "c": 9.226, "beta": 134.62}, "sites": [["Fe", "4e", 0.25, 0.25, 0], ["Cu", "4f", 0.25, 0.25, 0.5], ["Sb", "4i", 0.1519, 0, 0.3082], ["Sb", "4i", 0.1721, 0, 0.0146], ["Sb", "8j", 0.0088, 0.3423, 0.8476], ["Sb", "8j", 0.1562, 0.1622, 0.6652]], "relaxed_in": "r²SCAN", "before_relaxation": {"source": "a calculated one from the Alexandria database", "space_group": "C2/m", "cell": {"a": 13.079, "b": 9.238, "c": 9.275, "beta": 134.53}, "sites": [["Fe", "4e", 0.25, 0.25, 0], ["Cu", "4f", 0.25, 0.25, 0.5], ["Sb", "4i", 0.1505, 0, 0.308], ["Sb", "4i", 0.1743, 0, 0.0166], ["Sb", "8j", 0.0091, 0.3411, 0.8474], ["Sb", "8j", 0.1573, 0.1628, 0.667]]}}, "notes_on_the_results": {"notes": ["Another state ties with parallel spins, which are shown by convention.", "The relaxed crystal is itself among the listed phases, one from Alexandria.", "The magnetic order is undecided, since the lowest states are too close to rank with confidence."]}, "run_times": {"relaxation_and_ground_state": ["The learned potential PET-OMat, first guess at the structure, which DFT may not use (16 atoms): 11 s on 4 vCPUs (AMD EPYC).", "r²SCAN single point (16 atoms, 3×3×3 k-mesh, spin-polarised): 27 s on 4 vCPUs (Intel Xeon).", "r²SCAN single point, 25 runs: from 8 s (16 atoms, 108 k-points, light settings) to 4.3 min (32 atoms, 126 k-points, spin-polarised) on 16 vCPUs, summing to 27 min.", "r²SCAN relaxation, 3 runs (spin-polarised): from 35 s (16 atoms, 105 k-points, 5 steps) to 3.3 min (32 atoms, 54 k-points, 12 steps) on 16 vCPUs, summing to 5.7 min.", "r²SCAN single point with band energies (16 atoms, 252 k-points, bands at 171 k-points, spin-polarised): 74 s on 16 vCPUs (AMD EPYC).", "r²SCAN single point with density of states (16 atoms, 60 k-points, 480-point k-mesh for the density of states, spin-polarised): 41 s on 16 vCPUs (AMD EPYC).", "r²SCAN+SOC single point with density of states (16 atoms, 60 k-points, 480-point k-mesh for the density of states): 2.1 min on 16 vCPUs (AMD EPYC).", "Together these used 9.9 vCPU-hours."]}}